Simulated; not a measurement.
{"formula": "Na6O(SO4)2", "space_group": "Fm-3m", "property": "refractive index and optical absorption", "method": {"name": "r²SCAN by independent particles, moved to HSE06's gap, without excitons, local fields, phonons or spin–orbit coupling", "program": "dft", "known_error": "In our tests on 54 crystals with direct gaps over 1.2 eV, it missed the refractive index measured below the gap by 3% on average, while Abbe numbers were about a quarter too high, and absorption near the edge was often only half the measured."}, "notes": ["The remaining notes are on the crystal's structure and ground state.", "The gap in r²SCAN is typically 20 to 30% too narrow, by our tests."], "values": {"refractive_index_at_long_wavelengths": 1.52, "electronic_permittivity": 2.31, "refractive_index_at_589_nm": 1.53, "abbe_number": 53, "onset_of_direct_absorption_at_1_per_μm_eV": 4.75, "onset_above_band_gap_eV": 0.05, "onset_of_direct_absorption_at_10_per_μm_eV": 6.52, "direct_absorption_at_589_nm_per_μm": 0, "efficiency_of_an_ideal_solar_cell_0.5_μm_thick_by_direct_absorption_percent": 0.0}, "structure": {"cell": {"a": 9.627}, "sites": [["Na", "24e", 0.2367, 0, 0], ["S", "8c", 0.25, 0.25, 0.25], ["O", "4a", 0, 0, 0], ["O", "32f", 0.3389, 0.3389, 0.3389]], "relaxed_in": "r²SCAN", "starting_structure": "a calculated one from the Materials Project"}, "ground_state": {"method": "r²SCAN", "program": "dft", "energy_above_hull_meV_per_atom": 0, "magnetic_order": "none"}, "notes_on_the_results": {"notes": ["Every transition is moved up by 1.05 eV, which makes the least direct gap 4.72 eV, as in HSE06. That is also its band gap, to within 0.02 eV.", "The transition across r²SCAN's least direct gap, at Γ, is allowed: its Kane energy 2|p|²/m is 1.26 eV, as a mean over polarisations. That is summed over the 3 transitions within about 0.03 eV of the lowest.", "Up to 12 eV, the mean ε₂, smoothed, has peaks of 0.93 at 6.7 eV, 0.64 at 8.1 eV and 3.3 at 11.3 eV.", "The onsets share the error of HSE06's gap. In our tests on crystals other than halides to which it gave 4 to 6 eV, HSE06 missed 14 measured band gaps by 0.4 eV on average, nearly always too narrow, and 28 edges of absorption by as much, either way."]}, "run_times": {"this_property": ["HSE06 single point with band energies (17 atoms, 3×3×3 k-mesh, bands at 3 k-points): 12 s on 16 vCPUs (AMD EPYC).", "r²SCAN single point with independent-particle optics, 2 runs (17 atoms, 4×4×4 k-mesh): 8 s (1 k-point for the optics, 29 empty bands) and 42 s (50 empty bands) on 4 vCPUs (AMD EPYC).", "Together these used 6.5 vCPU-minutes."]}}